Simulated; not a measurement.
{"formula": "SrCaPd10", "space_group": "Pmmm", "property": "orbital make-up of the electronic states", "method": {"name": "r²SCAN, with Löwdin's projections of the states", "program": "our DFT code", "known_error": "In our tests on 61 crystals, our DFT code and VASP agreed within 0.05 eV on a centre and 1 point on a share nine times in ten, but another choice of orbitals often changes a share by 10 to 60% of itself, and typically moves a centre by 0.1 eV, or by 0.3 for an early metal's d and 0.7 for a metal's p."}, "notes": ["Our DFT code projects the states on free atoms' orbitals, made orthogonal by Löwdin's method, and our own script averages over energy, so counts and shares are approximate.", "A shell's centre is the mean energy of the middle 80% of its filled states, over all its element's atoms, and its marks are the means around their 10% and 90% points. Its count includes its share of the bonds, so a formally empty shell has one too.", "Energies are from the Fermi level, and states are counted down to −12 eV. A shell may have gaps between its marks, so its centre is a mean and needn't be a level. Weight in a distant band can pull a mark far out, and the centre too.", "Densities of states are of both spins, and are converged to about 5%, except beside narrow peaks and in dips. Those at the Fermi level are averaged over about 0.1 eV, so beside a steep edge they take in its tail.", "The rest of the states lies in shells that aren't named, such as most elements' outer s, or in no orbital, as between the atoms. Most metals' empty p shells aren't projected on, so their neighbours' counts and shares take in part of that weight.", "The empty d shells of Sr and Ca are projected on for the shares, and not for the counts.", "The d shells of Sr and Ca are wide enough to take in part of the neighbours' states, so their weight at the Fermi level can be too high."], "structure": {"cell": {"a": 4.41, "b": 5.349, "c": 9.274}, "sites": [["Sr", "1a", 0, 0, 0], ["Ca", "1g", 0, 0.5, 0.5], ["Pd", "1d", 0.5, 0, 0.5], ["Pd", "1f", 0.5, 0.5, 0], ["Pd", "2q", 0, 0, 0.3379], ["Pd", "2r", 0, 0.5, 0.1726], ["Pd", "4v", 0.5, 0.2507, 0.2524]], "relaxed_in": "r²SCAN", "starting_structure": "a calculated one from the Alexandria database"}, "values": {"filled_shells": {"Pd 4d": {"electrons_per_atom": 9.4, "centre_eV": -2.51, "lower_mark_eV": -4.3, "upper_mark_eV": -0.8}}, "states_at_the_fermi_level_per_eV_per_atom": 0.88, "mean_states_per_eV_per_atom_in_ranges_from_the_fermi_level": {"−1.5 to 0 eV": 1.64, "−0.3 to 0 eV": 0.82, "0 to 0.3 eV": 0.92, "0 to 1.5 eV": 0.38}, "shares_at_the_fermi_level_percent": {"Pd 4d": 86, "Sr 4d": 2, "Ca 3d": 1, "the rest": 11}, "states_at_the_fermi_level_per_eV_per_atom_of_its_element": {"Sr 4d": 0.19, "Ca 3d": 0.14, "Pd 4d": 0.9}}, "ground_state": {"method": "r²SCAN", "program": "our DFT code", "energy_above_hull_meV_per_atom": 7, "magnetic_order": "none"}, "notes_on_the_results": {"notes": ["Within 1.5 eV of the Fermi level the density of states, per eV and atom and averaged over about 0.1 eV, is highest (3.18) at −1.25 eV. It stays above half of that from −1.98 to −0.83 eV, which reaches beyond those 1.5 eV. Within 1.5 eV of the Fermi level it is lowest (0.21) at +0.45 eV."]}, "run_times": {"this_property": ["Our DFT code, r²SCAN single point with density of states, 2 runs (12 atoms, 224 k-points, 1,260-point k-mesh for the density of states): 34 s each on 16 vCPUs (AMD EPYC).", "Of these, the runs added for the analysis of the shells (methods run: r²SCAN) used 9.1 vCPU-minutes.", "Of these, the runs added for the analysis of the Fermi level (methods run: r²SCAN) used 9.1 vCPU-minutes.", "A calculation may also rest on runs that weren't added for it."]}}